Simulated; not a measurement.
{"formula": "AgMnOS", "space_group": "P4/nmm", "property": "Bader charges", "method": {"name": "r²SCAN, with Bader's analysis of the density", "program": "our DFT code", "known_error": "In our tests on over 100 crystals, our DFT code's and VASP's mean charges of an element differed by 0.01 e in the median, and by about 0.3 e at most, in perchlorates, where our DFT code's match a calculation with all the electrons."}, "notes": ["A Bader charge is not an oxidation state: in a salt it's usually smaller, and in an alloy it also counts how the atoms share the space.", "Our own script averages the atoms' charges, and gives any maximum of the density on a bond between two like atoms of a non-metal or metalloid to those atoms.", "Electrons between the atoms, as in an electride, count as an atom's unless the density has a maximum there.", "The remaining notes are on the crystal's structure and ground state.", "Without a U, r²SCAN can turn an insulating sulfide or selenide with moments into a metal, as r²SCAN did GaV₄S₈ in our tests, though most such metals had no gap in HSE06 either.", "r²SCAN can give a metal moments that are too large, or that the real one lacks, and can choose the wrong order."], "structure": {"origin_choice": 2, "cell": {"a": 3.721, "c": 9.369}, "sites": [["Ag", "2c", 0.25, 0.25, 0.3543], ["Mn", "2c", 0.25, 0.25, 0.9216], ["O", "2a", 0.75, 0.25, 0], ["S", "2c", 0.25, 0.25, 0.6671]], "relaxed_in": "r²SCAN", "starting_structure": "a calculated one from the Open Quantum Materials Database"}, "values": {"mean_charges_e": {"Ag": 0.51, "Mn": 1.58, "O": -1.25, "S": -0.84}, "mean_basin_volumes_Å3": {"Ag": 19.4, "Mn": 10.1, "O": 12.7, "S": 22.6}}, "ground_state": {"method": "r²SCAN", "program": "our DFT code", "energy_above_hull_meV_per_atom": 88, "magnetic_order": "antiferromagnetic"}, "run_times": {"this_property": ["Our DFT code, r²SCAN single point with Bader charges (16 atoms, 392 k-points, spin-polarised): 24 s on 16 vCPUs (AMD EPYC)."]}}